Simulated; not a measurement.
{"film": "amorphous In–Ga–Zn oxide (In:Ga:Zn = 4:1:1)", "defect": "one added H", "series": "Added H atoms in amorphous In–Ga–Zn oxide (In:Ga:Zn = 4:1:1), from site to site", "method": "Plane-wave PAW DFT in our DFT code, at the one k-point (¼, ¼, ¼) and at the film's own fixed lattice. r²SCAN found the structures, with the middle of a smooth cutoff at 330 eV in the searches and then at 540 eV. HSE06, DD-PBE0 and HISS are single points at those structures, at 510 eV. DD-PBE0 has 1/ε∞ = 0.257 of exact exchange, by the film's calculated ε∞, and HISS is a double range-separated hybrid. An even number of electrons was relaxed without spin, and then tested for a lower magnetic state in r²SCAN, but in the hybrids only at saddles with a narrow gap. \"HSE06, relaxed\" is no single point, but has each structure converged again in HSE06. At each charge DFT relaxed starting structures about the site, and for a full shell that stayed there a learned potential proposed more. The lowest form at the site was taken, which needn't be the lowest in the cell. Where hops were searched, it then settled, step by step, into any lower minimum that it reaches with its electrons kept, either over less than 0.2 eV or, if that minimum is no hop away, by a way no higher than its lowest hop. Values are for the settled form unless they say otherwise. H was searched throughout one sphere, of radius 3.5 Å about an O, so its forms lie at different places. At +1 it's a hydroxyl. At −1 it was searched as H⁻ on metal, and separately as a hydroxyl beside two electrons that metals trap within 4.2 Å of the H, and a level takes the lower of those in each method unless it says otherwise. That second search mostly began by drawing two metals together as the O between them made way. It had no learned potential, hops or settling, so how fast its form arises is unknown, and charge 0 wasn't started from it. A hop moves an O or H by over 1.5 Å to another site, or changes what an H is bonded to. It keeps any trapped electrons at every minimum and saddle on its way, and in r²SCAN has a barrier back of at least 0.15 eV. Its barrier is r²SCAN's highest saddle over the start, with no zero-point energy or correction for images. Where it has several, those within 0.1 eV of that one were tested too, and some lower ones, as where its prefactor is large. Its rate adds the waiting time over any of them that lengthens the wait by a quarter or more in some method. An untested one may still be the slowest. A rate is along that one way, and counts no time in any minimum but the start. A hop's end may fall further. A single hop may be undone, so these aren't the activation energies of diffusion. Climbing-image nudged elastic bands (NEBs) ran towards the likeliest neighbouring minima. A saddle was sought at each hump, and any that converged was relaxed down both sides, until saddles, or NEBs with no hump, joined the two ends, or a few rounds had run. The lowest hops found are given, with each sort of end in turn. Rates are from harmonic transition-state theory with quantum modes and no thermal expansion, times Skodje and Truhlar's tunnelling factor for a parabolic barrier. A prefactor is one saddle's rate divided by exp(−barrier/kT), so it includes the zero-point energy, which the barrier leaves out. Every method's rate has r²SCAN's prefactor, in which any other mode within 15 cm⁻¹ of zero counts as 15. The modes are the whole cell's, at the lower cutoff. Structures and charges are r²SCAN's. In, Ga and Zn count as bonded to O within 2.65, 2.35 and 2.5 Å, and to H within 2.45, 2.2 and 2.25. A bond to O is broken or made if it passes that by 0.15 Å on both sides. Coordinates are in Å from the O, the vacant site, the H or the middle of two H.", "film's_making": "The film is modelled by 7 cubic, periodic and stoichiometric cells of 174 atoms, with no surface and no hydrogen of their own. A learned potential cooled each from a melt, at 10 K/ps from 1,900 to 700 K, at no pressure. 1 more of this film's cells was dropped for beginning to crystallise. r²SCAN relaxed the cells to zero pressure, though a cube keeps a shear stress of about 1 GPa, and aged them: it put a vacancy (neutral, and +2) or a proton at each O, or a hydride beside each metal atom, relaxed, undid that and relaxed again, and kept any form that was over 0.04 eV lower with no O–O or metal–metal bond. A wider search can still find lower ones. A sputtered or ALD film isn't made so, and its structure may differ.", "known_errors": "At 34 sites r²SCAN's search was repeated with twice the effort and another seed. Of their 50 lowest barriers, 37 stayed within 0.05 eV. The rest moved by a median of 24%, and three several-fold, mostly as the defect began in another form. At the full cutoff and with opposite finite differences, 12 hops' r²SCAN prefactors moved by 0.08 of a decade (root mean square; 20%), but the harmonic approximation itself wasn't tested. Converged again in cells eight times as large, in r²SCAN at the lower cutoff, 61 barriers moved by 0.10 eV (root mean square; 12% of their mean), and most where the defect rearranges the film widely. Nine more had saddles whose filled level lay over r²SCAN's conduction edge or within 0.3 eV of it, and at least four of those ionised. Even with their electrons kept at the defect, the nine fell by 25% on average (17% in HSE06 at those structures), and two by over 75%. At the same structures, 31 r²SCAN barriers differed in VASP by 0.05 eV (root mean square; 6%). Against the RPA at the same structures, 36 barriers of defects with H were on average 12% lower in r²SCAN, and 7 to 8% in HSE06 and DD-PBE0, while HISS's scattered by 12%. For 24 of bare vacancies, the root mean square difference was 5% in HSE06 and DD-PBE0, 10% in r²SCAN and 14% in HISS. ", "lab_check": "We found no measurement of single hops in a film, or of H⁻'s, so only H⁺'s long-range diffusion was tested. For H⁺ in crystalline In₂O₃, HSE06's diffusivity at 450 °C was 6 times the measured one, within our bar of 30 times, but its activation energy was 44% (0.21 eV) too high, which misses our bar of 25%. In amorphous InGaZnO₄, HSE06's diffusivity (a geometric mean of eight cells) was off from four measured ones by a factor of 12 (from the logarithms' root mean square), within the bar of 30, being about 12 times too low at 100 °C and 19 times too high at 400. Its activation energy was 54% (0.44 eV) over the slope through those four, which misses the bar of 25%, and the other methods' were 46 to 68% over. The search was widened after the first comparison, in which HSE06 had a factor of 14 and 61%. The four are from one study, by way of a later paper's figure, of films rich in H whose ratio we took to be 1:1:1, and don't lie on one line: deuterium's slope up to 200 °C is 0.89 eV, and H's from 300 °C is 1.29. In crystalline ZnO, where we set no bar as measured slopes disagree, HSE06's diffusivity at 300 °C was about 85 times two measured ones, which traps may lower. Models of films' anneals and transistors' drift that were built on like calculations have missed their tests against measurements.", "cell": {"atoms": "In48 Ga12 Zn12 O102", "side_Å": 13.05, "film's_density_g/cm³": 6.37}, "site": "cell 4, site 160, an O that was chosen at random, apart from its cell's others", "charges": [{"charge": "+1", "start": {"hydrogen_is": "a hydroxyl", "hydrogen": [{"nearest_O_Å": 0.983, "next_O_Å": 1.72, "between_those_O_Å": 2.62, "nearest_O's_metals": "In at 2.19 Å (6 O), In at 2.20 Å (6 O)", "Bader_charge_e": 0.61}]}, "search": "13 relaxations at neighbouring places, 35 NEBs and 31 saddles, after pooling with another search in this cell", "hops": [{"hop": "the proton moves to another O", "saddles_on_the_way": 3, "H_moves_Å": [3.24], "film's_change": {"furthest_move": "In by 0.69 Å", "move_over_0.5_Å": "1 In", "bonds_broken": "1 In–O", "bonds_made": "1 In–O"}, "saddle": {"its_unstable_mode_moves_most": "H", "hydrogen": [{"nearest_O_Å": 1.207, "next_O_Å": 1.3, "between_those_O_Å": 2.49, "nearest_O's_metals": "Ga at 1.97 Å (5 O), In at 2.15 Å (6 O), In at 2.22 Å (6 O)", "Bader_charge_e": 0.61}], "atoms_within_3.5_Å_of_the_moving_H_xyz": "H 0.00 0.00 0.00; O 0.87 -0.36 -0.76; O -0.78 0.71 0.77; O -1.67 -0.47 -1.74; In 2.47 0.13 0.58; In -0.08 0.71 -2.46; O 1.21 -0.99 2.04; In 0.08 2.71 0.47; In -0.13 0.48 2.78; In -2.69 0.76 -0.45; O -0.88 2.42 -1.37; Ga 1.61 -2.11 -1.27; O 1.86 2.02 1.38; Zn 0.00 -2.54 1.75", "imaginary_wavenumber_cm⁻¹": 1103}, "end": {"hydrogen_is": "a hydroxyl", "hydrogen": [{"nearest_O_Å": 0.988, "next_O_Å": 1.99, "between_those_O_Å": 2.92, "nearest_O's_metals": "In at 2.16 Å (5 O), In at 2.27 Å (5 O), In at 2.32 Å (6 O)", "Bader_charge_e": 0.61}]}, "end_over_the_start_eV": {"r²SCAN": 0.5, "HSE06": 0.57, "DD-PBE0": 0.58, "HISS": 0.67, "HSE06, relaxed": 0.57}, "barrier_eV": {"r²SCAN": 0.9, "HSE06": 1.02, "DD-PBE0": 1.04, "HISS": 1.23, "HSE06, relaxed": 1.02}, "barrier's_range_across_methods": {"eV": 0.33, "percent_of_their_mean": 32}, "zero-point_change_eV": -0.16, "rates": {"100 °C": {"prefactor_THz": 6000.0, "log10_of_the_rate_per_second": {"r²SCAN": 3.7, "HSE06": 2.0, "DD-PBE0": 1.8, "HISS": -0.8, "HSE06, relaxed": 2.0}, "range_in_decades": 4.5, "H's_rate_over_D's": 5.1}, "250 °C": {"prefactor_THz": 1300.0, "log10_of_the_rate_per_second": {"r²SCAN": 6.5, "HSE06": 5.3, "DD-PBE0": 5.1, "HISS": 3.3, "HSE06, relaxed": 5.3}, "range_in_decades": 3.2, "H's_rate_over_D's": 3.1}, "400 °C": {"prefactor_THz": 650.0, "log10_of_the_rate_per_second": {"r²SCAN": 8.1, "HSE06": 7.2, "DD-PBE0": 7.0, "HISS": 5.6, "HSE06, relaxed": 7.1}, "range_in_decades": 2.5, "H's_rate_over_D's": 2.4}}}, {"hop": "the proton moves to another O", "saddles_on_the_way": 2, "H_moves_Å": [2.97], "film's_change": {"furthest_move": "O by 0.48 Å", "bonds_broken": "1 In–O"}, "saddle": {"its_unstable_mode_moves_most": "H", "hydrogen": [{"nearest_O_Å": 1.228, "next_O_Å": 1.32, "between_those_O_Å": 2.55, "nearest_O's_metals": "Zn at 2.07 Å (4 O), In at 2.17 Å (6 O), In at 2.39 Å (5 O)", "Bader_charge_e": 0.6}], "atoms_within_3.5_Å_of_the_moving_H_xyz": "H 0.00 0.00 0.00; O -0.15 -0.64 1.04; O 0.11 0.65 -1.14; In -0.87 2.38 -0.35; Zn 1.80 -1.08 1.57; In -1.35 -2.35 0.41; O -2.22 1.38 1.12; O 0.66 2.56 1.09; O -0.70 -2.27 -1.62; In 0.47 -0.99 -2.69; O 2.88 1.00 -1.00; In -1.52 0.15 2.82; O -2.70 0.91 -1.71; Ga -3.34 0.39 -0.05", "imaginary_wavenumber_cm⁻¹": 1262}, "end": {"hydrogen_is": "a hydroxyl", "hydrogen": [{"nearest_O_Å": 0.974, "next_O_Å": 2.45, "between_those_O_Å": 2.89, "nearest_O's_metals": "In at 2.20 Å (6 O), Zn at 2.23 Å (4 O), In at 2.33 Å (6 O)", "Bader_charge_e": 0.58}]}, "end_over_the_start_eV": {"r²SCAN": 0.62, "HSE06": 0.64, "DD-PBE0": 0.65, "HISS": 0.68, "HSE06, relaxed": 0.65}, "barrier_eV": {"r²SCAN": 1.09, "HSE06": 1.2, "DD-PBE0": 1.22, "HISS": 1.4, "HSE06, relaxed": 1.19}, "barrier's_range_across_methods": {"eV": 0.31, "percent_of_their_mean": 26}, "zero-point_change_eV": -0.17, "rates": {"100 °C": {"prefactor_THz": 21000.0, "log10_of_the_rate_per_second": {"r²SCAN": 1.7, "HSE06": 0.1, "DD-PBE0": -0.1, "HISS": -2.6, "HSE06, relaxed": 0.2}, "range_in_decades": 4.2, "H's_rate_over_D's": 7.1}, "250 °C": {"prefactor_THz": 3500.0, "log10_of_the_rate_per_second": {"r²SCAN": 5.1, "HSE06": 4.0, "DD-PBE0": 3.8, "HISS": 2.0, "HSE06, relaxed": 4.0}, "range_in_decades": 3.0, "H's_rate_over_D's": 3.5}, "400 °C": {"prefactor_THz": 1500.0, "log10_of_the_rate_per_second": {"r²SCAN": 7.0, "HSE06": 6.2, "DD-PBE0": 6.1, "HISS": 4.7, "HSE06, relaxed": 6.2}, "range_in_decades": 2.4, "H's_rate_over_D's": 2.6}}, "notes": ["Its prefactor is unusually large, as the modes are much softer at the saddle. The harmonic rate may be too high, or another of its saddles may limit it."]}, {"hop": "the proton moves to another O", "saddles_on_the_way": 1, "H_moves_Å": [3.29], "film's_change": {"furthest_move": "In by 0.55 Å", "move_over_0.5_Å": "1 In", "bonds_broken": "1 In–O"}, "saddle": {"its_unstable_mode_moves_most": "H", "hydrogen": [{"nearest_O_Å": 1.229, "next_O_Å": 1.3, "between_those_O_Å": 2.46, "nearest_O's_metals": "In at 2.20 Å (6 O), In at 2.25 Å (5 O), In at 2.31 Å (6 O)", "Bader_charge_e": 0.58}], "atoms_within_3.5_Å_of_the_moving_H_xyz": "H 0.00 0.00 0.00; O 0.62 0.52 -0.92; O -0.12 -0.84 0.99; In 1.91 -0.22 0.84; In 0.39 -1.34 -2.07; O 1.03 1.56 1.71; O 1.84 -1.96 -0.65; In -0.93 0.00 2.72; O -0.89 -2.70 -1.09; O -2.11 2.06 -1.05; In 2.47 1.63 -1.56; In 0.53 -3.37 0.31; O -2.44 1.34 2.00; O -2.75 -1.44 1.50; O -1.61 -0.79 -2.99", "imaginary_wavenumber_cm⁻¹": 1374}, "end": {"hydrogen_is": "a hydroxyl", "hydrogen": [{"nearest_O_Å": 0.981, "next_O_Å": 1.94, "between_those_O_Å": 2.86, "nearest_O's_metals": "In at 2.23 Å (6 O), In at 2.24 Å (5 O), In at 2.33 Å (6 O)", "Bader_charge_e": 0.6}]}, "end_over_the_start_eV": {"r²SCAN": 0.15, "HSE06": 0.19, "DD-PBE0": 0.19, "HISS": 0.22, "HSE06, relaxed": 0.19}, "barrier_eV": {"r²SCAN": 1.42, "HSE06": 1.5, "DD-PBE0": 1.51, "HISS": 1.67, "HSE06, relaxed": 1.49}, "barrier's_range_across_methods": {"eV": 0.25, "percent_of_their_mean": 16}, "zero-point_change_eV": -0.14, "rates": {"100 °C": {"prefactor_THz": 13000.0, "log10_of_the_rate_per_second": {"r²SCAN": -3.1, "HSE06": -4.1, "DD-PBE0": -4.3, "HISS": -6.4, "HSE06, relaxed": -4.0}, "range_in_decades": 3.3, "H's_rate_over_D's": 9.1}, "250 °C": {"prefactor_THz": 1800.0, "log10_of_the_rate_per_second": {"r²SCAN": 1.6, "HSE06": 0.8, "DD-PBE0": 0.7, "HISS": -0.8, "HSE06, relaxed": 0.9}, "range_in_decades": 2.4, "H's_rate_over_D's": 3.6}, "400 °C": {"prefactor_THz": 800.0, "log10_of_the_rate_per_second": {"r²SCAN": 4.3, "HSE06": 3.7, "DD-PBE0": 3.6, "HISS": 2.4, "HSE06, relaxed": 3.7}, "range_in_decades": 1.8, "H's_rate_over_D's": 2.6}}}]}, {"charge": "−1", "start": {"hydrogen_is": "H on metal", "hydrogen": [{"nearest_O_Å": 2.251, "its_metals": "In at 1.75 Å (5 O), In at 2.05 Å (6 O)", "Bader_charge_e": -0.38}]}, "search": "43 relaxations at neighbouring places, 24 NEBs and 31 saddles", "ionising": "It can give electrons to the conduction band, as it becomes a hydroxyl. In r²SCAN the lowest such way found has its top 0.68 eV over the start. That is only an upper bound, and has no rate, since the band lies well over its true edge at this k-point. That way is lower than any hop that was found at this charge, so in r²SCAN it would probably ionise first.", "hops": [{"hop": "H moves among the metals", "saddles_on_the_way": 1, "H_moves_Å": [3.68], "film's_change": {"furthest_move": "O by 0.56 Å", "move_over_0.5_Å": "1 O", "bonds_broken": "1 Zn–O"}, "saddle": {"its_unstable_mode_moves_most": "H", "hydrogen": [{"nearest_O_Å": 2.289, "its_metals": "In at 1.97 Å (4 O), In at 1.97 Å (5 O)", "Bader_charge_e": -0.43}], "atoms_within_3.5_Å_of_the_moving_H_xyz": "H 0.00 0.00 0.00; In -1.47 -1.00 -0.83; In 1.75 -0.82 -0.42; O 1.47 1.09 -1.37; O -1.71 -0.67 1.37; O 0.13 -2.43 -0.96; In 0.40 2.66 -0.42; O -0.64 -0.60 -2.95; In -0.07 -1.07 2.98; O -1.06 2.87 1.11; O 0.67 -2.61 1.82; In -2.16 1.31 2.11; O 1.65 0.45 2.84", "imaginary_wavenumber_cm⁻¹": 108}, "end": {"hydrogen_is": "H on metal", "hydrogen": [{"nearest_O_Å": 2.627, "its_metals": "In at 1.75 Å (5 O)", "Bader_charge_e": -0.37}]}, "end_over_the_start_eV": {"r²SCAN": -0.07, "HSE06": -0.05, "DD-PBE0": -0.06, "HISS": -0.11, "HSE06, relaxed": -0.07}, "barrier_eV": {"r²SCAN": 0.96, "HSE06": 1.02, "DD-PBE0": 1.02, "HISS": 1.11, "HSE06, relaxed": 1.01}, "barrier's_range_across_methods": {"eV": 0.15, "percent_of_their_mean": 15}, "zero-point_change_eV": -0.05, "rates": {"100 °C": {"prefactor_THz": 63.0, "log10_of_the_rate_per_second": {"r²SCAN": 0.8, "HSE06": 0.0, "DD-PBE0": 0.0, "HISS": -1.2, "HSE06, relaxed": 0.1}, "range_in_decades": 2.0, "H's_rate_over_D's": 1.4}, "250 °C": {"prefactor_THz": 48.0, "log10_of_the_rate_per_second": {"r²SCAN": 4.4, "HSE06": 3.8, "DD-PBE0": 3.8, "HISS": 3.0, "HSE06, relaxed": 3.9}, "range_in_decades": 1.4, "H's_rate_over_D's": 1.3}, "400 °C": {"prefactor_THz": 42.0, "log10_of_the_rate_per_second": {"r²SCAN": 6.4, "HSE06": 6.0, "DD-PBE0": 6.0, "HISS": 5.3, "HSE06, relaxed": 6.0}, "range_in_decades": 1.1, "H's_rate_over_D's": 1.2}}}, {"hop": "H moves among the metals", "saddles_on_the_way": 1, "H_moves_Å": [1.95], "film's_change": {"furthest_move": "O by 0.85 Å", "move_over_0.5_Å": "3 O", "bonds_broken": "1 In–O and 2 Zn–O", "bonds_made": "1 In–O and 1 Ga–O"}, "saddle": {"its_unstable_mode_moves_most": "H", "hydrogen": [{"nearest_O_Å": 2.34, "its_metals": "In at 2.04 Å (6 O), In at 2.04 Å (5 O)", "Bader_charge_e": -0.45}], "atoms_within_3.5_Å_of_the_moving_H_xyz": "H 0.00 0.00 0.00; In -1.84 0.74 0.49; In 0.19 -1.42 1.45; O -1.96 -1.12 -0.62; O 1.94 0.03 1.46; O -0.69 0.32 2.40; O 0.53 0.06 -2.59; O -1.00 2.53 -0.46; In 0.43 2.09 -1.94; O 1.06 -2.69 0.08; In 1.81 -1.52 -1.77; In -1.37 -1.28 -2.60; O 2.36 2.08 -0.98; In 1.09 1.41 2.84", "imaginary_wavenumber_cm⁻¹": 48}, "end": {"hydrogen_is": "H on metal", "hydrogen": [{"nearest_O_Å": 2.342, "its_metals": "In at 1.92 Å (6 O), In at 2.08 Å (5 O)", "Bader_charge_e": -0.44}]}, "end_over_the_start_eV": {"r²SCAN": 0.83, "HSE06": 0.88, "DD-PBE0": 0.89, "HISS": 0.97, "HSE06, relaxed": 0.89}, "barrier_eV": {"r²SCAN": 1.0, "HSE06": 1.03, "DD-PBE0": 1.03, "HISS": 1.1, "HSE06, relaxed": 1.02}, "barrier's_range_across_methods": {"eV": 0.1, "percent_of_their_mean": 10}, "zero-point_change_eV": -0.04, "rates": {"100 °C": {"prefactor_THz": 12.0, "log10_of_the_rate_per_second": {"r²SCAN": -0.4, "HSE06": -0.8, "DD-PBE0": -0.9, "HISS": -1.8, "HSE06, relaxed": -0.8}, "range_in_decades": 1.3, "H's_rate_over_D's": 1.4}, "250 °C": {"prefactor_THz": 9.2, "log10_of_the_rate_per_second": {"r²SCAN": 3.3, "HSE06": 3.1, "DD-PBE0": 3.0, "HISS": 2.4, "HSE06, relaxed": 3.1}, "range_in_decades": 0.9, "H's_rate_over_D's": 1.2}, "400 °C": {"prefactor_THz": 8.0, "log10_of_the_rate_per_second": {"r²SCAN": 5.4, "HSE06": 5.2, "DD-PBE0": 5.2, "HISS": 4.7, "HSE06, relaxed": 5.2}, "range_in_decades": 0.7, "H's_rate_over_D's": 1.2}}}]}], "note_on_the_runs": "A run of rough relaxations has up to four, with the time of all and the steps of the longest.", "run_times": ["rough r²SCAN relaxations of a search, in our DFT code, 16 runs (175 atoms): 51 to 571 s each on 8 vCPUs (AMD EPYC).", "rough r²SCAN bands, with their saddles and descents, in our DFT code, 59 runs (175 atoms): 144 to 2,146 s each on 8 vCPUs (AMD EPYC, Intel Xeon).", "a rough r²SCAN saddle and its descents, in our DFT code (175 atoms): 349 s on 4 vCPUs (AMD EPYC).", "r²SCAN saddle search and single point, in our DFT code, 6 runs (175 atoms): 280 to 424 s each on 8 vCPUs (AMD EPYC, Intel Xeon).", "single points in HSE06, DD-PBE0, HISS, with the search for lower states, in our DFT code (175 atoms): 40 s on one H100.", "HSE06 saddle search and single point, in our DFT code (175 atoms): 31 s on one H100.", "r²SCAN relaxation and single point, in our DFT code, 5 runs (175 atoms): 232 to 348 s each on 8 vCPUs (AMD EPYC).", "single points in HSE06, DD-PBE0, HISS, with the search for lower states, in our DFT code, 9 runs (175 atoms): 39 to 55 s each on one H200.", "HSE06 relaxation and single point, in our DFT code, 5 runs (175 atoms): 22 to 28 s each on one H200.", "the whole cell's rough r²SCAN force constants, by finite differences, in our DFT code, 6 runs (175 atoms): 207 to 255 s each on one H200.", "the whole cell's rough r²SCAN force constants, by finite differences, in our DFT code, 2 runs (175 atoms): 211 to 232 s each on one H100.", "HSE06 saddle search and single point, in our DFT code, 4 runs (175 atoms): 29 to 55 s each on one H200.", "single points in r²SCAN, HSE06, DD-PBE0, HISS, with the search for lower states, in our DFT code, 2 runs (175 atoms): 43 to 46 s each on one H100."]}